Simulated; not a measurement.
{"material": "amorphous SiO₂/largely crystalline HfO₂ with an oxide layer of 50% Hg and 50% Mo", "family": "dipole layers between amorphous silica and largely crystalline hafnia", "design": {"dopant": "Mo", "codopant": "Hg", "share": 50}, "added_cations_1e14_per_cm2": {"Hg": 3.63, "Mo": 3.63}, "method": "Learned potentials made this structure. NEP89 quenched the two films, and PET-MAD relaxed them, and then, with every mass set to 25 u, melted the middle of the stack at 5000 K, held it at 3200 K for 4.5 ps, cooled it to 1400 K in 9 ps and then to 100 K, and relaxed it. r²SCAN at 500 eV (PAW, Γ point, dipole correction) then relaxed it for up to 12 steps, towards 0.12 eV/Å. Atoms tagged 0 stayed where the potentials put them, and those tagged 2 moved as one body. The undoped stacks' and crystalline oxides' values were calculated beforehand in the DFT code, with the same PAW files. A threshold shift is the vacuum step of a blank, which is the same stack with a layer of HfO₂, less this stack's.", "check_against_measurements": "This method missed its check: for six elements, differences between mean shifts were 0.32 V off, where 0.25 was allowed and predicting no change gives 0.44. That supports a large change's direction, and not its size. The other quantities are unchecked. No measured shift was compared for Hg. No measured shift was compared for Mo.", "limits": "There is no silicon channel, gate metal or fixed charge, and the layer was put at the interface by hand. The potentials have no explicit long-range electrostatics. PET-MAD's energies favour large dipoles more than r²SCAN's do, so it probably exaggerates differences between layers. The slab's free faces can set its gap. The melt's height is fixed by an assumed volume for each oxide, which the added thickness mostly repeats.", "note": "This is one small glass. Its step scatters from glass to glass by 0.6 to 1.2 V, depending on the layer, so only the mean of many is a prediction. A state's shares are as the DFT code divides it among the atoms, and another division would give other shares.", "zero_of_the_shifts": "The blank only adds HfO₂ to HfO₂, which should shift nothing, yet its vacuum step lies 0.26 ± 0.05 V from that of the stack with no layer, for an unknown cause. So the zero of these shifts is unsure by about that much, and those from the blank were mostly more negative than the measured ones.", "threshold_shift_of_all_cells_V": {"mean": -0.669, "standard_error": 0.073, "cells": 98, "mean_from_the_stack_with_no_layer": -0.416}, "r2SCAN": {"vacuum_step_hafnia_less_silica_eV": -0.078, "slab_gap_eV": 1.488, "highest_filled_state_shares": {"O": 0.92, "Si": 0.0, "Hf": 0.05, "Hg": 0.02, "Mo": 0.01}, "lowest_empty_state_shares": {"O": 0.38, "Si": 0.02, "Hf": 0.0, "Hg": 0.06, "Mo": 0.54}, "threshold_shift_V": -1.466, "largest_force_left_eV_per_angstrom": 0.098, "dopants": {"Hg": {"effective_coordination_number": 2.12, "oxygen_bond_angstrom": 2.146, "share_of_its_oxygens_on_Si": 0.22, "share_of_its_oxygens_on_Hf": 0.33}, "Mo": {"effective_coordination_number": 3.82, "oxygen_bond_angstrom": 1.764, "share_of_its_oxygens_on_Si": 0.25, "share_of_its_oxygens_on_Hf": 0.19}}, "Si_O_Si_bridges": 43, "oxygens_on_one_Si": 10, "O_O_bonds": 1}, "structure_from_the_learned_potentials": {"cell_angstrom": [10.5, 10.5, 30.0], "elements": "O Si Si Si O O O Si O O O O O O O Si O O Si Si O O Si O O Si O O Si O Si O Si O Si O O O Si O O O O O Si Si O O O Si O O O O Si O O Si O O O O O Si O Si O Si Si Si O O O O O Hf O Hf O O Hf Hf Hf Hf Hf O O O Hf O O O O Hf O Hf O O O O O O O O O O O O O Hf O Hf Hf O Hf Hf O O O O Hf Hf O O O Hf O O Hf O Hf Hf Hf O O O Hf O O O O Hf O O Hg O O Mo O O O O Mo O O O O O Hg Hg Mo O O O O O Mo Hg", "tags": "111010100110101011000100100011101000011111101111011010101000010100111010111121111111212121222221221212221222122122211111211122211122221122122121111111111111111111111111", "positions_angstrom": [[1.157, 7.702, 14.38], [6.003, 8.384, 10.296], [0.888, 7.806, 12.775], [6.634, 8.382, 7.502], [6.465, 0.21, 13.815], [3.826, 2.789, 8.817], [8.706, 0.01, 12.495], [9.465, 2.589, 8.27], [0.504, 2.255, 7.806], [8.404, 5.313, 10.797], [2.08, 7.404, 9.304], [0.215, 10.23, 7.764], [4.367, 8.089, 10.401], [9.564, 5.928, 6.082], [6.44, 9.421, 11.488], [0.152, 10.073, 6.128], [10.211, 4.257, 12.371], [6.523, 6.878, 10.527], [8.408, 1.641, 5.833], [4.251, 2.934, 7.277], [5.741, 6.997, 7.504], [3.135, 2.705, 19.071], [5.97, 5.375, 7.425], [7.142, 5.053, 6.361], [6.146, 4.253, 11.376], [5.689, 0.572, 6.095], [8.088, 7.968, 6.959], [10.138, 7.206, 8.393], [0.551, 2.182, 10.678], [10.067, 6.939, 12.369], [6.861, 5.303, 10.36], [8.391, 1.663, 7.468], [2.762, 4.081, 9.498], [6.766, 9.087, 8.944], [2.854, 0.858, 6.141], [1.548, 0.157, 5.469], [4.211, 0.313, 5.425], [1.212, 0.851, 9.977], [0.933, 6.293, 8.964], [9.403, 8.299, 18.741], [6.753, 1.621, 11.635], [0.006, 0.628, 14.45], [1.696, 3.309, 10.469], [4.683, 4.481, 6.978], [0.538, 7.578, 15.908], [3.094, 7.03, 10.519], [10.142, 8.905, 16.267], [9.611, 2.462, 9.904], [3.076, 2.492, 6.216], [5.621, 2.817, 11.873], [0.391, 5.673, 10.328], [6.43, 4.784, 8.861], [0.282, 1.595, 12.159], [9.149, 4.119, 7.873], [9.702, 9.54, 17.7], [2.651, 0.53, 7.751], [3.466, 5.399, 10.319], [9.586, 7.378, 6.86], [9.504, 0.503, 5.435], [8.792, 3.213, 5.434], [6.974, 1.133, 5.244], [1.812, 4.968, 8.405], [6.045, 9.573, 6.589], [7.125, 0.163, 12.264], [5.433, 1.809, 7.132], [8.686, 4.574, 6.38], [4.674, 4.413, 15.666], [10.275, 0.227, 12.896], [9.829, 5.559, 11.509], [1.196, 0.878, 8.385], [0.584, 9.388, 12.464], [10.424, 8.464, 5.962], [8.242, 2.591, 21.056], [3.147, 0.169, 19.111], [1.478, 2.629, 21.07], [8.298, 6.665, 19.522], [10.131, 1.248, 22.94], [3.189, 4.082, 20.66], [4.898, 7.897, 21.119], [10.092, 5.754, 19.149], [4.744, 1.304, 19.582], [10.172, 4.091, 20.596], [10.222, 9.212, 20.608], [6.647, 9.395, 20.647], [6.631, 5.026, 24.329], [4.928, 5.175, 20.923], [4.882, 8.978, 24.693], [4.856, 2.603, 21.128], [4.882, 7.61, 23.223], [1.327, 4.58, 17.685], [3.127, 3.776, 22.743], [6.631, 6.494, 22.934], [10.134, 3.776, 22.746], [10.13, 5.025, 24.332], [3.129, 1.247, 22.938], [8.364, 1.411, 19.218], [4.878, 3.729, 24.694], [1.384, 8.975, 24.695], [6.929, 6.088, 15.212], [10.13, 6.495, 22.939], [6.5, 0.47, 19.231], [1.383, 3.728, 24.706], [1.38, 0.918, 24.755], [8.381, 0.922, 24.754], [6.689, 5.534, 19.127], [8.377, 6.173, 24.752], [6.638, 3.774, 22.746], [4.882, 0.92, 24.747], [7.176, 3.022, 18.664], [4.881, 2.36, 23.222], [6.638, 9.024, 22.74], [1.444, 1.369, 19.383], [1.38, 7.61, 23.22], [1.38, 6.172, 24.753], [8.382, 7.612, 23.221], [1.647, 6.483, 19.031], [5.742, 3.065, 18.794], [1.455, 5.128, 20.704], [0.314, 10.2, 18.733], [1.263, 7.826, 20.833], [10.131, 10.272, 24.326], [3.094, 9.234, 20.623], [1.35, 10.442, 20.937], [7.892, 2.413, 15.136], [3.133, 6.496, 22.938], [6.633, 10.275, 24.325], [10.133, 9.024, 22.739], [8.652, 0.236, 17.557], [6.657, 4.028, 20.576], [8.458, 7.894, 21.129], [1.38, 2.363, 23.229], [8.383, 2.364, 23.227], [3.13, 10.271, 24.325], [8.386, 3.73, 24.704], [0.435, 3.443, 15.27], [10.066, 6.232, 15.798], [3.13, 5.024, 24.33], [6.634, 1.246, 22.935], [2.754, 1.962, 14.686], [4.883, 6.172, 24.756], [8.384, 8.978, 24.696], [4.974, 6.693, 19.431], [3.13, 9.023, 22.738], [3.362, 5.384, 19.0], [3.542, 3.656, 17.185], [6.638, 8.049, 19.22], [9.016, 3.946, 17.172], [6.284, 1.776, 14.804], [10.153, 2.494, 19.266], [1.491, 7.275, 17.15], [2.306, 10.007, 15.676], [4.163, 2.418, 11.416], [1.57, 1.04, 15.526], [2.246, 7.342, 11.927], [4.826, 10.37, 21.001], [4.371, 7.116, 14.473], [5.082, 6.818, 17.272], [8.547, 10.413, 20.59], [3.829, 8.963, 13.669], [9.078, 3.373, 13.74], [5.283, 6.137, 15.659], [5.557, 2.894, 13.569], [5.416, 1.525, 16.23], [8.408, 5.131, 20.922], [3.222, 7.869, 19.186], [1.411, 1.644, 17.202], [10.458, 4.559, 16.541], [3.573, 0.629, 12.365]]}, "structure_after_r2SCAN": {"cell_angstrom": [10.5, 10.5, 30.0], "elements": "O Si Si Si O O O Si O O O O O O O Si O O Si Si O O Si O O Si O O Si O Si O Si O Si O O O Si O O O O O Si Si O O O Si O O O O Si O O Si O O O O O Si O Si O Si Si Si O O O O O Hf O Hf O O Hf Hf Hf Hf Hf O O O Hf O O O O Hf O Hf O O O O O O O O O O O O O Hf O Hf Hf O Hf Hf O O O O Hf Hf O O O Hf O O Hf O Hf Hf Hf O O O Hf O O O O Hf O O Hg O O Mo O O O O Mo O O O O O Hg Hg Mo O O O O O Mo Hg", "tags": "111010100110101011000100100011101000011111101111011010101000010100111010111121111111212121222221221212221222122122211111211122211122221122122121111111111111111111111111", "positions_angstrom": [[1.389, 7.515, 14.265], [6.032, 8.355, 10.286], [1.007, 7.755, 12.707], [6.634, 8.382, 7.502], [6.667, 0.179, 13.771], [3.826, 2.789, 8.817], [8.827, -0.126, 12.362], [9.465, 2.589, 8.27], [0.504, 2.255, 7.806], [8.442, 5.338, 10.75], [2.111, 7.367, 9.221], [0.215, 10.23, 7.764], [4.399, 8.081, 10.3], [9.564, 5.928, 6.082], [6.494, 9.361, 11.483], [0.152, 10.073, 6.128], [10.177, 4.262, 12.383], [6.518, 6.84, 10.536], [8.408, 1.641, 5.833], [4.251, 2.934, 7.277], [5.741, 6.997, 7.504], [3.444, 2.422, 18.948], [5.97, 5.375, 7.425], [7.142, 5.053, 6.361], [6.219, 4.163, 11.339], [5.689, 0.572, 6.095], [8.088, 7.968, 6.959], [10.138, 7.206, 8.393], [0.571, 2.175, 10.687], [10.139, 6.949, 12.32], [6.889, 5.273, 10.361], [8.391, 1.663, 7.468], [2.76, 4.067, 9.475], [6.766, 9.087, 8.944], [2.854, 0.858, 6.141], [1.548, 0.157, 5.469], [4.211, 0.313, 5.425], [1.223, 0.846, 9.969], [0.939, 6.268, 8.941], [9.695, 8.04, 18.596], [6.894, 1.54, 11.542], [0.037, 0.493, 14.419], [1.722, 3.299, 10.478], [4.683, 4.481, 6.978], [0.799, 7.336, 15.795], [3.146, 7.007, 10.425], [10.424, 8.665, 16.147], [9.631, 2.463, 9.901], [3.076, 2.492, 6.216], [5.721, 2.696, 11.79], [0.422, 5.647, 10.311], [6.43, 4.784, 8.861], [0.311, 1.566, 12.154], [9.149, 4.119, 7.873], [9.998, 9.292, 17.582], [2.651, 0.53, 7.751], [3.514, 5.376, 10.238], [9.586, 7.378, 6.86], [9.504, 0.503, 5.435], [8.792, 3.213, 5.434], [6.974, 1.133, 5.244], [1.794, 4.93, 8.373], [6.045, 9.573, 6.589], [7.25, 0.096, 12.206], [5.433, 1.809, 7.132], [8.686, 4.574, 6.38], [4.763, 4.196, 15.458], [10.358, 0.157, 12.851], [9.855, 5.56, 11.496], [1.196, 0.878, 8.385], [0.733, 9.349, 12.44], [10.424, 8.464, 5.962], [8.578, 2.315, 20.912], [3.457, -0.109, 18.968], [1.792, 2.357, 20.927], [8.62, 6.384, 19.378], [10.464, 0.958, 22.793], [3.525, 3.803, 20.525], [5.229, 7.617, 20.961], [10.43, 5.512, 19.002], [5.062, 1.018, 19.428], [10.508, 3.809, 20.46], [10.545, 8.93, 20.474], [6.964, 9.109, 20.504], [6.964, 4.737, 24.181], [5.252, 4.904, 20.78], [5.215, 8.689, 24.546], [5.206, 2.326, 20.97], [5.215, 7.321, 23.076], [1.608, 4.289, 17.604], [3.459, 3.487, 22.596], [6.963, 6.205, 22.787], [10.467, 3.486, 22.599], [10.463, 4.736, 24.184], [3.462, 0.958, 22.79], [8.672, 1.141, 19.116], [5.211, 3.44, 24.546], [1.716, 8.686, 24.547], [7.196, 5.522, 14.922], [10.463, 6.206, 22.791], [6.825, 0.183, 19.1], [1.716, 3.439, 24.558], [1.713, 0.628, 24.608], [8.713, 0.632, 24.607], [7.011, 5.25, 18.996], [8.71, 5.884, 24.605], [6.971, 3.484, 22.598], [5.215, 0.63, 24.6], [7.438, 2.71, 18.57], [5.214, 2.071, 23.075], [6.971, 8.734, 22.592], [1.756, 1.093, 19.256], [1.713, 7.32, 23.073], [1.712, 5.882, 24.605], [8.714, 7.323, 23.073], [1.982, 6.214, 18.901], [5.999, 2.782, 18.577], [1.794, 4.854, 20.551], [0.641, 9.924, 18.588], [1.595, 7.546, 20.667], [10.464, 9.983, 24.179], [3.419, 8.956, 20.472], [1.666, 10.165, 20.8], [7.916, 2.418, 15.219], [3.465, 6.206, 22.791], [6.966, 9.986, 24.177], [10.466, 8.735, 22.592], [8.972, 0.002, 17.425], [6.978, 3.749, 20.436], [8.784, 7.605, 20.98], [1.713, 2.073, 23.082], [8.716, 2.075, 23.08], [3.463, 9.982, 24.177], [8.719, 3.44, 24.557], [0.493, 3.222, 15.262], [10.305, 6.015, 15.674], [3.462, 4.735, 24.182], [6.967, 0.957, 22.788], [2.761, 1.79, 14.396], [5.215, 5.883, 24.608], [8.717, 8.689, 24.549], [5.308, 6.409, 19.284], [3.463, 8.734, 22.59], [3.7, 5.106, 18.838], [3.767, 3.405, 17.075], [6.958, 7.774, 19.064], [9.197, 3.89, 17.204], [6.37, 1.71, 14.773], [10.468, 2.226, 19.116], [1.797, 6.989, 16.988], [2.433, 9.841, 15.434], [4.284, 2.241, 11.326], [1.68, 0.876, 15.378], [2.331, 7.298, 11.828], [5.143, 10.092, 20.852], [4.771, 6.925, 14.288], [5.5, 6.477, 17.063], [8.876, 10.128, 20.453], [4.024, 8.781, 13.643], [9.057, 3.476, 13.833], [5.581, 5.818, 15.44], [5.661, 2.754, 13.47], [5.43, 1.317, 16.124], [8.74, 4.844, 20.765], [3.562, 7.597, 19.018], [1.73, 1.436, 17.071], [10.67, 4.386, 16.54], [3.725, 0.47, 12.348]]}, "run_times": ["melt and quench of 2 cells with the learned potential PET-MAD, 64 runs (168 atoms): 3,523 to 6,731 s each on 4 vCPUs (AMD EPYC, Intel Xeon).", "r²SCAN relaxation, 121 runs (168 atoms): 166 to 1,417 s each on 16 vCPUs (AMD EPYC, Intel Xeon).", "HSE06 single point, 3 runs (168 atoms): 482 to 1,076 s each on 16 vCPUs (AMD EPYC, Intel Xeon)."]}